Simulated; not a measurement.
{"formula": "V8GaC4", "space_group": "C2/m", "property": "surface energy and work function", "of": {"face": "(0 0 1)", "termination": "half a plane of Ga, with V at 0.57 Å beneath it as cut"}, "method": {"name": "r²SCAN on a slab", "program": "dft", "known_error": "In our r²SCAN tests, work functions were 0.2 eV too low on average and up to 0.7 (37 faces of 16 crystals), and five elements' mean surface energies within 21% of measurement; compounds' are untested."}, "notes": ["The surface stress is rough: in our test on one face of a metal, it went from 0.8 to 1.9 N/m with the mesh and the thickness.", "The cut leaves half of one plane on each side, and a face that ends in a whole plane can have very different values.", "The slab is bare and stoichiometric. A learned potential (PET-OMat) chose its cut and starting positions, from which r²SCAN relaxed it. A reconstruction may have been missed, and no other thickness was tried."], "structure": {"cell": {"a": 13.731, "b": 2.862, "c": 9.438, "beta": 128.69}, "sites": [["V", "4i", 0.0398, 0, 0.7494], ["V", "4i", 0.2953, 0, 0.9233], ["V", "4i", 0.3312, 0, 0.6634], ["V", "4i", 0.381, 0, 0.4177], ["Ga", "2a", 0, 0, 0], ["C", "4i", 0.1453, 0, 0.461], ["C", "4i", 0.3331, 0, 0.1667]], "relaxed_in": "r²SCAN", "starting_structure": "a calculated one from the Alexandria database", "slab": {"atoms": 52, "thickness_A": 14.7, "surface_cell": {"a": 2.86, "b": 13.73, "gamma": 90.0}}}, "values": {"surface_energy_J_per_m2": 2.51, "work_function_eV": 4.12, "tensile_surface_stress_averaged_over_directions_N_per_m": 1.3, "outer_atoms_move_out_from_slab_middle_A": {"Ga": -0.3}}, "ground_state": {"method": "r²SCAN", "program": "dft", "energy_above_hull_meV_per_atom": 41, "magnetic_order": "none"}, "notes_on_the_results": {"notes": ["The cut breaks 30.5 V–V (2.82 Å), 25.4 V–Ga (2.74 to 2.88 Å) and 10.2 V–C (2.01 Å) bonds per nm², for the two new faces together.", "Another cut of this face gives 2.55 J/m², as the mean of its two sides."]}, "run_times": {"this_property": ["The learned potential PET-OMat, first guess at the structure, which DFT may not use (13 atoms): 9 s on 4 vCPUs (Intel Xeon).", "The learned potential PET-OMat, screening and relaxations of candidate slabs, 4 runs (at most 112 atoms): from 36 s (1 face) to 4.3 min (16 faces) on 16 vCPUs, summing to 6.5 min.", "r²SCAN relaxation in a fixed cell, 4 runs (cell with vacuum): from 49 s (26 atoms, 78 k-points, 4 steps) to 2.7 min (104 atoms, 18 k-points, 7 steps) on 16 vCPUs, summing to 7.3 min.", "r²SCAN single point, 8 runs: from 37 s (52 atoms, 76 k-points, cell with vacuum) to 2.1 min (13 atoms, 1,656 k-points) on 16 vCPUs, summing to 13 min.", "Together these used 7.1 vCPU-hours.", "These runs were for 4 cuts of its faces together."]}}